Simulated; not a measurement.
{"formula": "Ba8In6O17", "space_group": "C2/m", "property": "spin–orbit splittings at the band edges", "method": {"name": "r²SCAN with spin–orbit coupling", "program": "dft", "known_error": "In our tests on 11 semiconductors with no atom heavier than tellurium, r²SCAN's split-off energies were typically 5% under the measured ones (in Carrier and Wei, arXiv:cond-mat/0403409), while its gaps are usually too narrow, and its spin splittings have had only one test against measurement (Sakano et al., arXiv:1205.3005)."}, "notes": ["The bands, and so the gap, were made self-consistent with spin–orbit coupling, with no atom moved.", "The crystal has an inversion, which with time reversal keeps every level twofold, so no band's spins are split.", "The remaining notes are on the crystal's structure and ground state.", "The gap of an oxide of Zn, Cd, In or tetravalent Sn in r²SCAN is often half the real one."], "structure": {"cell": {"a": 6.122, "b": 29.406, "c": 6.107, "beta": 90.07}, "sites": [["Ba", "8j", 0.2429, 0.2055, 0.7654], ["Ba", "8j", 0.2431, 0.4316, 0.2573], ["In", "4i", 0.2368, 0, 0.2361], ["In", "8j", 0.229, 0.3598, 0.726], ["O", "2a", 0, 0, 0], ["O", "2b", 0, 0.5, 0], ["O", "2c", 0, 0, 0.5], ["O", "4g", 0, 0.3629, 0], ["O", "4h", 0, 0.1339, 0.5], ["O", "4h", 0, 0.3415, 0.5], ["O", "8j", 0.1841, 0.2074, 0.1946], ["O", "8j", 0.189, 0.432, 0.6927]], "relaxed_in": "r²SCAN", "starting_structure": "a calculated one from the Materials Project"}, "values": {"r²SCAN_gap_without_the_coupling_eV": 0.94, "r²SCAN_gap_with_the_coupling_eV": 0.93, "valence_top_at": "Γ", "conduction_bottom_at": "Γ", "valence_spin_splitting_meV": 0, "valence_spin_splitting_coefficient_α_eV_Å": 0, "conduction_spin_splitting_meV": 0, "conduction_spin_splitting_coefficient_α_eV_Å": 0}, "ground_state": {"method": "r²SCAN", "program": "dft", "energy_above_hull_meV_per_atom": 80, "magnetic_order": "none"}, "notes_on_the_results": {"notes": ["Without the coupling, neither edge is a threefold level that lies clear of the other bands, so no split-off energy is given.", "The remaining notes are on the crystal's structure and ground state.", "The crystal's relaxation began in space group P-1 with 31 atoms in the primitive cell, and ended within 0.03 Å of the higher symmetry of space group C2/m."]}, "run_times": {"this_property": ["r²SCAN+SOC single point with band energies (31 atoms, 36 k-points, with a search for the band edges over many further k-points): 78 s on 16 vCPUs (AMD EPYC)."]}}